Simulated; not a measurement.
{"formula": "Zr6Co2N", "space_group": "P2_1/c", "property": "magnetic ground state among collinear orders", "method": {"name": "r²SCAN", "program": "dft", "known_error": "On metals of V to Ni other than oxides and halides in our tests, it told rightly whether a magnet has a net moment or is an antiferromagnet in 82 of 96, made strong magnets' net moments 14% too large on average, and gave moments to 13 of 22 that have no magnetic order. Its competing phases and elements may have used any of our builds. Put on one zero, their energies agreed within 0.13 meV per atom in nine of ten, but about one magnetic run in fifty ended in another state."}, "structure": {"cell": {"a": 5.805, "b": 6.263, "c": 10.528, "beta": 121.9}, "sites": [["Zr", "4e", 0.1014, 0.0318, 0.2414], ["Zr", "4e", 0.2419, 0.685, 0.0624], ["Zr", "4e", 0.3784, 0.1822, 0.0659], ["Co", "4e", 0.3146, 0.1026, 0.7559], ["N", "2a", 0, 0, 0]], "relaxed_in": "r²SCAN", "starting_structure": "a calculated one from the Alexandria database"}, "values": {"magnetic_order": "none", "kind_of_order_is_decided_in_this_method": true, "net_moment_μB_per_formula_unit": 0.0}, "ground_state": {"method": "r²SCAN", "program": "dft", "energy_above_hull_meV_per_atom": 39}, "notes_on_the_results": {"notes": ["No lower state came from starting with parallel or opposed spins."]}}